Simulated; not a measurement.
{"formula": "C18H18BNO", "space_group": "P-1", "property": "orbital make-up of the electronic states", "method": {"name": "r²SCAN+rVV10, with Löwdin's projections of the states", "program": "our DFT code", "known_error": "In our tests on 61 crystals, our DFT code and VASP agreed within 0.05 eV on a centre and 1 point on a share nine times in ten, but another choice of orbitals often changes a share by 10 to 60% of itself, and typically moves a centre by 0.1 eV, or by 0.3 for an early metal's d and 0.7 for a metal's p."}, "notes": ["Our DFT code projects the states on free atoms' orbitals, made orthogonal by Löwdin's method, and our own script averages over energy, so counts and shares are approximate.", "A shell's centre is the mean energy of the middle 80% of its filled states, over all its element's atoms, and its marks are the means around their 10% and 90% points. Its count includes its share of the bonds, so a formally empty shell has one too.", "What a shell has below the lowest energy that is counted, as in the 2s bands of N, O and F, is left out, so its count can be short.", "Energies are from the valence-band top, and states are counted down to −12 eV. A shell may have gaps between its marks, so its centre is a mean and needn't be a level. Weight in a distant band can pull a mark far out, and the centre too.", "The shares of the highest filled and the lowest empty state are means over any states that are degenerate with them. Those within 0.3 eV can differ, since a flatter band nearby can outweigh that state.", "The rest of the states lies in shells that aren't named, such as most elements' outer s, or in no orbital, as between the atoms.", "The remaining notes are on the crystal's structure and ground state.", "In a crystal of molecules, the gap in r²SCAN+rVV10 was typically 35 to 45% narrower than by G₀W₀ in our tests."], "values": {"filled_shells": {"C 2p": {"electrons_per_atom": 2.8, "centre_eV": -4.95, "lower_mark_eV": -9.3, "upper_mark_eV": -1.1}, "H 1s": {"electrons_per_atom": 0.7, "centre_eV": -6.15, "lower_mark_eV": -10.0, "upper_mark_eV": -3.2}, "B 2p": {"electrons_per_atom": 1.9, "centre_eV": -3.86, "lower_mark_eV": -8.8, "upper_mark_eV": -1.2}, "O 2p": {"electrons_per_atom": 4.1, "centre_eV": -5.58, "lower_mark_eV": -9.0, "upper_mark_eV": -2.0}, "N 2p": {"electrons_per_atom": 3.1, "centre_eV": -6.19, "lower_mark_eV": -9.7, "upper_mark_eV": -2.6}}, "shares_within_0.3_eV_of_the_valence_band_top_percent": {"C 2p": 99, "the rest": 1}, "shares_within_0.3_eV_of_the_conduction_band_bottom_percent": {"C 2p": 70, "N 2p": 18, "O 2p": 5, "H 1s": 2, "the rest": 5}, "shares_of_the_highest_filled_state_percent": {"C 2p": 99, "the rest": 1}, "shares_of_the_lowest_empty_state_percent": {"C 2p": 76, "N 2p": 14, "O 2p": 3, "H 1s": 2, "the rest": 6}}, "structure": {"cell": {"a": 7.685, "b": 7.619, "c": 12.604, "alpha": 73.72, "beta": 75.58, "gamma": 76.81}, "sites": [["C", "2i", -0.0045, 0.0928, 0.3333], ["C", "2i", 0.0541, 0.0149, 0.8177], ["C", "2i", 0.0925, 0.0132, 0.7045], ["C", "2i", 0.0724, 0.0894, 0.106], ["C", "2i", 0.12, 0.1968, 0.2571], ["C", "2i", 0.1601, 0.1962, 0.1419], ["C", "2i", 0.1735, 0.5141, 0.2113], ["C", "2i", 0.1806, 0.3235, 0.4109], ["C", "2i", 0.2123, 0.527, 0.1007], ["C", "2i", 0.223, 0.3216, 0.287], ["C", "2i", 0.2427, 0.4457, 0.8718], ["C", "2i", 0.2734, 0.4491, 0.7595], ["C", "2i", 0.3953, 0.7703, 0.4466], ["C", "2i", 0.4244, 0.3332, 0.7133], ["C", "2i", 0.4253, 0.2536, 0.2443], ["C", "2i", 0.4616, 0.7843, 0.2161], ["C", "2i", 0.4765, 0.2543, 0.1352], ["C", "2i", 0.498, 0.2212, 0.8958], ["H", "2i", 0.0354, 0.9061, 0.578], ["H", "2i", 0.0364, 0.3749, 0.44], ["H", "2i", 0.1214, 0.099, 0.846], ["H", "2i", 0.1016, 0.0863, 0.0175], ["H", "2i", 0.11, 0.6279, 0.2518], ["H", "2i", 0.1269, 0.5339, 0.9099], ["H", "2i", 0.19, 0.095, 0.6457], ["H", "2i", 0.1787, 0.6589, 0.0418], ["H", "2i", 0.1806, 0.5409, 0.7079], ["H", "2i", 0.2149, 0.185, 0.4637], ["H", "2i", 0.2601, 0.4135, 0.4255], ["H", "2i", 0.27, 0.7359, 0.4375], ["H", "2i", 0.3431, 0.8794, 0.2449], ["H", "2i", 0.4006, 0.7402, 0.5354], ["H", "2i", 0.4, 0.9169, 0.4069], ["H", "2i", 0.3815, 0.7925, 0.8996], ["H", "2i", 0.416, 0.8666, 0.0472], ["H", "2i", 0.4836, 0.7895, 0.6959], ["B", "2i", 0.3079, 0.3301, 0.0698], ["O", "2i", 0.4481, 0.344, 0.6027], ["N", "2i", 0.3536, 0.3336, 0.9403]], "relaxed_in": "r²SCAN+rVV10", "starting_structure": "a measured one from the Crystallography Open Database"}, "ground_state": {"method": "r²SCAN+rVV10", "program": "our DFT code", "energy_above_hull_meV_per_atom": 253, "magnetic_order": "none"}, "notes_on_the_results": {"notes": ["The remaining notes are on the crystal's structure and ground state.", "Its volume ends 6% smaller than in the measured structure from which it began. The calculation leaves out thermal and zero-point expansion."]}, "run_times": {"this_property": ["Our DFT code, r²SCAN+rVV10 single point with density of states (78 atoms, 48 k-points, 320-point k-mesh for the density of states): 3.2 min on 16 vCPUs (AMD EPYC)."]}}